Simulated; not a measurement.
{"formula": "U2PuO6", "space_group": "Immm", "property": "electric field gradients and quadrupole couplings", "method": {"name": "r²SCAN+U (U = 1 eV on uranium and 1 eV on Pu)", "program": "dft", "known_error": "In our tests on 74 crystals, none a known magnet or with a U, 83 quadrupole couplings lay typically 10% from the measured ones, but small ones can be far off, and in four salts with nearly degenerate d orbitals Fe's Mössbauer splittings were mostly 1.6 to 3 times too large."}, "notes": ["The gradients are for atoms at rest. Vzz is the tensor's principal value of largest size. A coupling is the size of eQVzz/h, for the isotope's tabulated quadrupole moment Q (Stone, IAEA, INDC(NDS)-0833, 2021). A site's number counts its element's sites in the structure's order.", "Spin–orbit coupling is left out, which can move the gradients at and beside U and Pu. In our tests it moved some heavy elements' by next to nothing, and Bi's in Bi₂Se₃ by over half.", "The remaining notes are on the crystal's structure and ground state.", "The ground state's moments on uranium and plutonium are the spins alone, without the orbital moments that spin–orbit coupling brings. The real moments on uranium and plutonium, and their order, may be quite different, or they may vanish.", "In our tests on UO₂, CeO₂ and CeF₃, the gap in r²SCAN+U was about 1 to 3 eV too narrow (against the measured gaps in Chen and Kaltsoyannis, J. Phys. Chem. C 126, 11426, 2022; Lukens et al., Chemical Science, 2023; and Itoh et al., Journal of Luminescence, 2009).", "r²SCAN+U can choose the wrong magnetic order, or give one to a crystal that really has none."], "caution": "Some of these results are doubtful; see the notes after them.", "values": {"sites": {"U": {"Vzz_1e21_V_per_m2": null}, "Pu": {"Vzz_1e21_V_per_m2": null}, "O1": {"Vzz_1e21_V_per_m2": -0.99, "asymmetry": 0.06, "Vzz_axis": "at 83° to its shortest bond (to Pu)", "isotope": "17O", "quadrupole_coupling_size_MHz": 0.612, "highest_NQR_line_MHz": 0.184}, "O2": {"Vzz_1e21_V_per_m2": 0.67, "asymmetry": 0.98, "isotope": "17O", "quadrupole_coupling_size_MHz": 0.416, "highest_NQR_line_MHz": 0.111}}}, "structure": {"cell": {"a": 3.799, "b": 5.47, "c": 11.708}, "sites": [["U", "4i", 0, 0, 0.3347], ["Pu", "2a", 0, 0, 0], ["O", "4h", 0, 0.253, 0.5], ["O", "8l", 0, 0.253, 0.1659]], "relaxed_in": "r²SCAN+U (U = 1 eV on uranium and 1 eV on Pu)", "starting_structure": "a calculated one from the Alexandria database"}, "ground_state": {"method": "r²SCAN+U", "program": "dft", "energy_above_hull_meV_per_atom": 6, "magnetic_order": "antiferromagnetic"}, "notes_on_the_results": {"notes": ["In 10²¹ V/m², Vzz comes out as +10.6 (asymmetry 0.48) at U and +15.5 (asymmetry 0.52) at Pu. That isn't given as a value, since the f shell may be partly filled, and this calculation can't be relied on for which of its orbitals are filled.", "By Löwdin's projections, O1's p orbital along the axis of Vzz holds 1.63 electrons, and the two across it 1.61 each on average; O2's p orbital along the axis of Vzz holds 1.61 electrons, and the two across it 1.62 each on average. These counts move charge from anions to cations, so they compare only between sites with like neighbours, and to about 0.03 electron. In our tests an imbalance of under 0.2 electron followed the gradient poorly.", "The gradients are those of the magnetic state, whose order, uneven filling of the orbitals or slight distortion can give a site a gradient or an asymmetry that the structure's symmetry forbids. Where it makes a site's atoms differ, the largest is given. Vzz runs from ±0.51 to 0.67 at O2. An NQR line leaves out the hyperfine field of that order, which would split it.", "Where the asymmetry is near 1, Vzz's sign and axis say little.", "The remaining notes are on the crystal's structure and ground state.", "An order of the f orbitals strains the crystal by up to 0.3% and shifts atoms by up to 0.03 Å, which is averaged out in the structure that is given.", "The electrons with a U may settle in several states, and this is the lowest that a search found in this cell."]}, "run_times": {"this_property": ["r²SCAN+U single point with electric field gradients (18 atoms, 240 k-points, spin-polarised): 89 s on 16 vCPUs (Intel Xeon).", "r²SCAN+U single point (18 atoms, 240 k-points, spin-polarised): 72 s on 16 vCPUs (Intel Xeon).", "Together these used 43 vCPU-minutes."]}}